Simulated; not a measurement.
{"formula": "SrPtBi2", "space_group": "Cmcm", "property": "Bader charges", "method": {"name": "r²SCAN+rVV10, with Bader's analysis of the density", "program": "our DFT code", "known_error": "In our tests on over 100 crystals, our DFT code's and VASP's mean charges of an element differed by 0.01 e in the median, and by about 0.3 e at most, in perchlorates, where our DFT code's match a calculation with all the electrons."}, "notes": ["Sites are numbered by element in the order of the structure's list, and are given only where an element's atoms differ by 0.05 e or more.", "A Bader charge is not an oxidation state: in a salt it's usually smaller, and in an alloy it also counts how the atoms share the space.", "Our own script averages the atoms' charges, and gives any maximum of the density on a bond between two like atoms of a non-metal or metalloid to those atoms.", "Electrons between the atoms, as in an electride, count as an atom's unless the density has a maximum there.", "The values leave out spin–orbit coupling."], "values": {"mean_charges_e": {"Sr": 1.44, "Pt": -1.09, "Bi": -0.17}, "charges_of_unlike_sites_e": {"Bi1": -0.58, "Bi2": 0.23}, "mean_basin_volumes_Å3": {"Sr": 21.8, "Pt": 28.0, "Bi": 33.7}}, "structure": {"cell": {"a": 4.789, "b": 18.854, "c": 5.193}, "sites": [["Sr", "4c", 0, 0.1074, 0.25], ["Pt", "4c", 0, 0.3153, 0.25], ["Bi", "4c", 0, 0.4579, 0.25], ["Bi", "4c", 0, 0.7441, 0.25]], "relaxed_in": "r²SCAN+rVV10", "starting_structure": "a calculated one from the Alexandria database"}, "ground_state": {"method": "r²SCAN+rVV10", "program": "our DFT code", "energy_above_hull_meV_per_atom": 65, "magnetic_order": "none"}, "notes_on_the_results": {"notes": ["The remaining notes are on the crystal's structure and ground state.", "Another structure of this formula, one from OQMD in space group Pnma, lies 53 meV per atom below the crystal."]}, "run_times": {"this_property": ["Our DFT code, r²SCAN+rVV10 single point with Bader charges (8 atoms, 450 k-points): 8 s on 16 vCPUs (AMD EPYC)."]}}